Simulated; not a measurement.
{"formula": "PdCuGa5", "space_group": "C2/c", "property": "orbital make-up of the electronic states", "method": {"name": "r²SCAN, with Löwdin's projections of the states", "program": "our DFT code", "known_error": "In our tests on 61 crystals, our DFT code and VASP agreed within 0.05 eV on a centre and 1 point on a share nine times in ten, but another choice of orbitals often changes a share by 10 to 60% of itself, and typically moves a centre by 0.1 eV, or by 0.3 for an early metal's d and 0.7 for a metal's p."}, "notes": ["Our DFT code projects the states on free atoms' orbitals, made orthogonal by Löwdin's method, and our own script averages over energy, so counts and shares are approximate.", "A shell's centre is the mean energy of the middle 80% of its filled states, over all its element's atoms, and its marks are the means around their 10% and 90% points. Its count includes its share of the bonds, so a formally empty shell has one too.", "Energies are from the Fermi level, and states are counted down to −12 eV, or −17 for Ga 4s and Ga 4p. A shell may have gaps between its marks, so its centre is a mean and needn't be a level. Weight in a distant band can pull a mark far out, and the centre too.", "Densities of states are of both spins, and are converged to about 5%, except beside narrow peaks and in dips. Those at the Fermi level are averaged over about 0.1 eV, so beside a steep edge they take in its tail.", "The rest of the states lies in shells that aren't named, such as most elements' outer s, or in no orbital, as between the atoms. Most metals' empty p shells aren't projected on, so their neighbours' counts and shares take in part of that weight."], "structure": {"cell": {"a": 6.795, "b": 6.847, "c": 9.93, "beta": 91.25}, "sites": [["Pd", "4a", 0, 0, 0], ["Cu", "4e", 0, 0.4838, 0.25], ["Ga", "4e", 0, 0.1152, 0.25], ["Ga", "8f", 0.1356, 0.3804, 0.0348], ["Ga", "8f", 0.178, 0.2321, 0.653]], "relaxed_in": "r²SCAN", "starting_structure": "a calculated one from the Alexandria database"}, "values": {"filled_shells": {"Pd 4d": {"electrons_per_atom": 9.2, "centre_eV": -3.79, "lower_mark_eV": -5.5, "upper_mark_eV": -2.4}, "Cu 3d": {"electrons_per_atom": 9.7, "centre_eV": -3.54, "lower_mark_eV": -4.5, "upper_mark_eV": -2.6}, "Ga 4s": {"electrons_per_atom": 1.2, "centre_eV": -6.1, "lower_mark_eV": -9.9, "upper_mark_eV": -1.3}, "Ga 4p": {"electrons_per_atom": 2.0, "centre_eV": -3.95, "lower_mark_eV": -8.7, "upper_mark_eV": -0.7}}, "states_at_the_fermi_level_per_eV_per_atom": 0.21, "mean_states_per_eV_per_atom_in_ranges_from_the_fermi_level": {"−1.5 to 0 eV": 0.35, "−0.3 to 0 eV": 0.25, "0 to 0.3 eV": 0.22, "0 to 1.5 eV": 0.28}, "shares_at_the_fermi_level_percent": {"Ga 4p": 61, "Ga 4s": 19, "Pd 4d": 10, "Cu 3d": 3, "the rest": 6}, "states_at_the_fermi_level_per_eV_per_atom_of_its_element": {"Pd 4d": 0.14, "Cu 3d": 0.05, "Ga 4s": 0.057, "Ga 4p": 0.18}}, "ground_state": {"method": "r²SCAN", "program": "our DFT code", "energy_above_hull_meV_per_atom": 122, "magnetic_order": "none"}, "notes_on_the_results": {"notes": ["Within 1.5 eV of the Fermi level the density of states, per eV and atom and averaged over about 0.1 eV, is highest (0.41) at −1.15 eV. Within 1.5 eV of the Fermi level it is lowest (0.18) at +0.05 eV."]}, "run_times": {"this_property": ["Our DFT code, r²SCAN single point with density of states (14 atoms, 256 k-points, 1,372-point k-mesh for the density of states): 1.9 min on 16 vCPUs (Intel Xeon)."]}}